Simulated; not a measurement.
{"formula": "K2CoS2", "space_group": "Ibam", "property": "phonon spectrum", "method": {"name": "harmonic phonons by finite displacements in r²SCAN+rVV10", "program": "The DFT code for the forces and phonopy 4.13 for the interpolation, with our own scripts for the force constants and sums", "known_error": "In our tests of r²SCAN on magnetic insulators, mostly with a U, the highest optical frequency at Γ, without any longitudinal shift, was typically 1% from the measured one and at worst 35% (17 crystals), and the entropy, which lacks the spins' part, up to 22% too low (4)."}, "notes": ["The force constants are from frozen waves at 5 distinct wavevectors, on a superlattice that is at least 12 Å across.", "The LO–TO splitting is from Born charges and ε∞ found by perturbation theory with PBEsol+U, on the crystal as relaxed in PBEsol+U, with a U of 3.32 eV on Co, so the longitudinal modes and the highest frequency are less sure than the rest.", "The optical frequencies at Γ are without the shift of the longitudinal modes.", "The sums over the modes are given whether or not the crystal survives to each temperature, and leave out anharmonicity, thermal expansion and the spins' part.", "An instability between the calculated wavevectors could be missed, as could a weak one to a uniform strain.", "The Debye temperature is that of a Debye spectrum with the same mean frequency, and can lie far from the usual one, which rests on the sound waves.", "The dispersion's lines are in the reciprocal axes of the conventional cell, and run from Γ up to the wave that doubles the primitive cell. A point with * is interpolated, which is least sure for the lowest branches, and can make a real mode imaginary. At ζ = 0 the longitudinal modes have their shift for that direction.", "Wavevectors q are in the reciprocal axes of the conventional cell. After ≡ comes the shortest equivalent one.", "The remaining notes are on the crystal's structure and ground state.", "Without a U, the gap in r²SCAN+rVV10 of a compound with moments on an open d shell can be several times too narrow.", "r²SCAN+rVV10 can choose the wrong magnetic order, or give one to a crystal that really has none."], "values": {"has_imaginary_modes": false, "highest_frequency_cm-1": 327, "optical_frequencies_at_gamma_cm-1": [94, 98, 102, 107, 110, 112, 116, 121, 125, 131, 131, 132, 134, 143, 145, 168, 170, 172, 172, 255, 257, 266, 270, 287, 292, 300, 317], "highest_longitudinal_frequency_at_gamma_cm-1": 324, "frequencies_at_zone_boundary_cm-1": {"q = (0, 0, 1) ≡ (0, 1, 0)": [28, 33, 47, 78, 87, 91, 110, 112, 113, 120, 123, 124, 131, 136, 145, 146, 148, 150, 157, 160, 170, 174, 254, 255, 267, 271, 294, 303, 315, 318], "q = (1/2, 1/2, 0)": [49, 52, 64, 76, 85, 91, 92, 96, 117, 119, 123, 124, 126, 135, 137, 143, 151, 160, 164, 166, 174, 177, 254, 256, 266, 271, 290, 304, 310, 326], "q = (0, 1/2, 1/2)": [64, 64, 81, 81, 88, 88, 100, 100, 110, 110, 123, 123, 132, 132, 143, 143, 148, 148, 158, 158, 172, 172, 260, 260, 282, 282, 291, 291, 312, 312], "q = (1/2, 0, 1/2)": [71, 71, 80, 80, 85, 85, 95, 95, 110, 110, 113, 113, 123, 123, 149, 149, 154, 154, 164, 164, 178, 178, 261, 261, 283, 283, 295, 295, 303, 303]}, "dispersion_cm-1": {"(ζ, 0, 0)": {"ζ = 0": [0, 0, 0, 96, 98, 102, 107, 110, 112, 116, 121, 125, 131, 131, 132, 134, 143, 168, 170, 171, 172, 179, 255, 257, 266, 270, 292, 300, 316, 317], "ζ = 1/2*": [48, 49, 64, 77, 88, 91, 93, 96, 107, 125, 125, 128, 130, 133, 135, 137, 159, 160, 162, 169, 170, 178, 255, 256, 266, 271, 293, 304, 307, 325], "ζ = 1": [28, 33, 47, 78, 87, 91, 110, 112, 113, 120, 123, 124, 131, 136, 145, 146, 148, 150, 157, 160, 170, 174, 254, 255, 267, 271, 294, 303, 315, 318]}, "(0, ζ, 0)": {"ζ = 0": [0, 0, 0, 94, 98, 102, 107, 112, 114, 116, 121, 125, 131, 131, 132, 134, 143, 145, 168, 172, 172, 188, 255, 257, 266, 270, 287, 300, 317, 324], "ζ = 1/2*": [19, 25, 60, 66, 92, 100, 101, 116, 119, 120, 123, 125, 126, 131, 134, 142, 143, 152, 163, 165, 170, 183, 254, 256, 267, 270, 291, 301, 316, 321], "ζ = 1": [28, 33, 47, 78, 87, 91, 110, 112, 113, 120, 123, 124, 131, 136, 145, 146, 148, 150, 157, 160, 170, 174, 254, 255, 267, 271, 294, 303, 315, 318]}, "(0, 0, ζ)": {"ζ = 0": [0, 0, 0, 94, 98, 102, 107, 110, 112, 121, 125, 126, 131, 131, 132, 134, 143, 145, 168, 170, 172, 172, 255, 257, 266, 287, 292, 300, 317, 324], "ζ = 1/2*": [50, 61, 85, 88, 90, 91, 95, 107, 107, 111, 120, 122, 130, 138, 138, 139, 150, 153, 157, 161, 170, 173, 260, 261, 283, 284, 288, 297, 303, 316], "ζ = 1": [28, 33, 47, 78, 87, 91, 110, 112, 113, 120, 123, 124, 131, 136, 145, 146, 148, 150, 157, 160, 170, 174, 254, 255, 267, 271, 294, 303, 315, 318]}}, "density_of_states": {"bin_width_cm-1": 20, "percent_of_modes": [0, 1, 4, 6, 13, 11, 15, 11, 12, 0, 0, 0, 5, 6, 8, 6, 1]}, "mean_frequency_cm-1": 163, "mean_frequency_by_element_cm-1": {"K": 118, "Co": 169, "S": 206}, "debye_temperature_of_the_mean_frequency_K": 314, "widest_gap_cm-1": 66, "branch_groups": [{"branches": 22, "range_cm-1": [0, 188], "kinetic_energy_percent": {"K": 54, "S": 27, "Co": 19}}, {"branches": 8, "range_cm-1": [254, 327], "kinetic_energy_percent": {"S": 75, "Co": 23}}], "zero_point_energy_meV_per_atom": 30.4, "vibrational_free_energy_meV_per_atom": {"50 K": 30, "100 K": 26, "200 K": 5, "298 K": -26, "600 K": -164, "1000 K": -407}, "vibrational_entropy_J_per_K_mol_atoms": {"50 K": 4.0, "100 K": 12.4, "200 K": 25.8, "298 K": 34.9, "600 K": 51.7, "1000 K": 64.3}, "isochoric_heat_capacity_J_per_K_mol_atoms": {"50 K": 8.0, "100 K": 16.2, "200 K": 21.9, "298 K": 23.4, "600 K": 24.6, "1000 K": 24.8}, "isochoric_specific_heat_at_298_K_J_per_g_K": 0.582, "mean_on_site_force_constant_N_per_m": {"K": 35, "Co": 126, "S": 94}, "rms_displacement_along_one_axis_at_298_K_Å": {"K": 0.145, "Co": 0.117, "S": 0.129}, "rms_displacement_along_one_axis_at_0_K_Å": {"K": 0.064, "Co": 0.049, "S": 0.059}, "rms_displacement_by_axis_at_298_K_Å": {"K": {"a": 0.146, "b": 0.145, "c": 0.142}, "Co": {"a": 0.117, "b": 0.124, "c": 0.11}, "S": {"a": 0.138, "b": 0.131, "c": 0.116}}}, "structure": {"cell": {"a": 6.642, "b": 12.521, "c": 6.029}, "sites": [["K", "8j", 0.1629, 0.3533, 0], ["Co", "4a", 0, 0, 0.25], ["S", "8j", 0.184, 0.1008, 0]], "relaxed_in": "r²SCAN+rVV10", "starting_structure": "a calculated one from the Materials Project"}, "ground_state": {"method": "r²SCAN+rVV10", "program": "dft", "energy_above_hull_meV_per_atom": 0, "magnetic_order": "antiferromagnetic"}, "notes_on_the_results": {"notes": ["The zone's boundary is listed only where a wave doubles the cell. The softest mode there has 34% of its kinetic energy on S, 34% on K and 33% on Co, and moves the atoms mostly along c.", "The forces are those of its calculated antiferromagnetic order at 0 K."]}, "run_times": {"this_property": ["r²SCAN+rVV10 single point, 42 runs (spin-polarised): from 16 s (10 atoms, 128 k-points) to 57 s (20 atoms, 64 k-points) on 16 vCPUs (AMD EPYC), summing to 29 min.", "PBEsol+U single point, 5 runs (10 atoms, spin-polarised): from 7 s (3×3×3 k-mesh, light settings) to 17 s (147 k-points) on 4 vCPUs (AMD EPYC), summing to 47 s.", "PBEsol+U search for the lowest filling of the orbitals, 2 runs (10 atoms, 16 k-points, spin-polarised, light settings): 7 to 9 s each on 4 vCPUs (AMD EPYC).", "PBEsol+U relaxation (10 atoms, 48 k-points, spin-polarised, 5 steps): 16 s on 4 vCPUs (AMD EPYC).", "PBEsol+U single point with band energies, 2 runs (10 atoms, 147 k-points, spin-polarised): 16 s (bands at 50 k-points) and 18 s (bands at 64 k-points) on 16 vCPUs (AMD EPYC).", "PBEsol+U DFPT permittivity and Born charges with their ground state (10 atoms, 72 k-points, further k-points of its own for the field's response, spin-polarised): 43 s on 16 vCPUs (AMD EPYC).", "phonopy, phonon spectrum and thermal properties from given force constants (10 atoms): 3 s on 4 vCPUs (AMD EPYC).", "phonopy, phonon density of states from given force constants (10 atoms): 2 s on 4 vCPUs (AMD EPYC).", "phonopy, phonon dispersion from given force constants (10 atoms): 1 s on 4 vCPUs (AMD EPYC).", "Together these used 8.1 vCPU-hours."]}}